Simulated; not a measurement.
{"formula": "MgH2Cl2", "space_group": "C2/m", "property": "band gap", "method": {"name": "HSE06, without phonons or spin–orbit coupling, but for the values that name the coupling", "program": "dft"}, "notes": ["Coordinates of k are in the reciprocal axes of the conventional cell."], "values": {"band_gap_eV": 7.64, "gap_type": "direct", "valence_top_at": "zone-boundary point k = (0, 0, 0.5)", "conduction_bottom_at": "zone-boundary point k = (0, 0, 0.5)", "least_direct_gap_eV": 7.64, "band_gap_with_spin_orbit_eV": 7.6}, "structure": {"cell": {"a": 6.267, "b": 3.621, "c": 8.261, "beta": 90.77}, "sites": [["Mg", "2a", 0, 0, 0], ["H", "4i", 0.056, 0, 0.5156], ["Cl", "4i", 0.3305, 0, 0.8341]], "relaxed_in": "r²SCAN+rVV10", "starting_structure": "a calculated one from the Alexandria database"}, "ground_state": {"method": "r²SCAN+rVV10", "program": "dft", "energy_above_hull_meV_per_atom": 8, "band_gap_eV": 7.04, "magnetic_order": "none"}, "notes_on_the_results": {"notes": ["The gap with spin–orbit coupling is HSE06's, less the 0.04 eV that the coupling takes from the gap in r²SCAN on this structure."], "on_the_method": {"known_error": "In our tests on 19 halides to which it gave over 6 eV, HSE06 was 2 eV narrower than the measured gap on average."}}, "run_times": {"this_property": ["HSE06 single point with band energies (5 atoms, 50 k-points, bands at 6 k-points): 8 s on 16 vCPUs (Intel Xeon).", "r²SCAN single point, 2 runs (5 atoms): 3 s (120 k-points) and 6 s (400 k-points) on 4 vCPUs (AMD EPYC).", "r²SCAN single point with band energies, 2 runs (5 atoms, 120 k-points): 3 s (bands at 28 k-points) and 7 s (bands at 164 k-points) on 4 vCPUs (AMD EPYC).", "r²SCAN+SOC single point with band energies (5 atoms, 120 k-points, with a search for the band edges over many further k-points): 7 s on 16 vCPUs (Intel Xeon).", "Together these used 5.3 vCPU-minutes.", "Of these, the runs added for a study of the band edges with spin–orbit coupling (methods run: r²SCAN, r²SCAN+SOC) used 3.1 vCPU-minutes.", "A calculation may also rest on runs that weren't added for it."]}}